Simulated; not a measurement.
{"material": "amorphous SiO₂/largely crystalline HfO₂ with an oxide layer of Bi", "family": "dipole layers between amorphous silica and largely crystalline hafnia", "design": {"dopant": "Bi", "codopant": null, "share": 50}, "added_cations_1e14_per_cm2": {"Bi": 7.26}, "method": "Learned potentials made this structure. NEP89 quenched the two films, and PET-MAD relaxed them, and then, with every mass set to 25 u, melted the middle of the stack at 5000 K, held it at 3200 K for 4.5 ps, cooled it to 1400 K in 9 ps and then to 100 K, and relaxed it. r²SCAN at 500 eV (PAW, Γ point, dipole correction) then relaxed it for up to 12 steps, towards 0.12 eV/Å. Atoms tagged 0 stayed where the potentials put them, and those tagged 2 moved as one body. The undoped stacks' and crystalline oxides' values were calculated beforehand in the DFT code, with the same PAW files. A threshold shift is the vacuum step of a blank, which is the same stack with a layer of HfO₂, less this stack's.", "check_against_measurements": "This method missed its check: for six elements, differences between mean shifts were 0.32 V off, where 0.25 was allowed and predicting no change gives 0.44. That supports a large change's direction, and not its size. The other quantities are unchecked. No measured shift was compared for Bi.", "limits": "There is no silicon channel, gate metal or fixed charge, and the layer was put at the interface by hand. The potentials have no explicit long-range electrostatics. PET-MAD's energies favour large dipoles more than r²SCAN's do, so it probably exaggerates differences between layers. The slab's free faces can set its gap. The melt's height is fixed by an assumed volume for each oxide, which the added thickness mostly repeats.", "note": "This is one small glass. Its step scatters from glass to glass by 0.6 to 1.2 V, depending on the layer, so only the mean of many is a prediction. A state's shares are as the DFT code divides it among the atoms, and another division would give other shares.", "zero_of_the_shifts": "The blank only adds HfO₂ to HfO₂, which should shift nothing, yet its vacuum step lies 0.26 ± 0.05 V from that of the stack with no layer, for an unknown cause. So the zero of these shifts is unsure by about that much, and those from the blank were mostly more negative than the measured ones.", "threshold_shift_of_all_cells_V": {"mean": -0.673, "standard_error": 0.064, "cells": 128, "mean_from_the_stack_with_no_layer": -0.408}, "r2SCAN": {"vacuum_step_hafnia_less_silica_eV": -0.281, "slab_gap_eV": 3.429, "highest_filled_state_shares": {"O": 0.95, "Si": 0.0, "Hf": 0.04, "Bi": 0.01}, "lowest_empty_state_shares": {"O": 0.44, "Si": 0.01, "Hf": 0.04, "Bi": 0.51}, "threshold_shift_V": -1.51, "largest_force_left_eV_per_angstrom": 0.116, "dopants": {"Bi": {"effective_coordination_number": 3.5, "oxygen_bond_angstrom": 2.17, "share_of_its_oxygens_on_Si": 0.2, "share_of_its_oxygens_on_Hf": 0.65}}, "Si_O_Si_bridges": 46, "oxygens_on_one_Si": 4, "O_O_bonds": 0}, "structure_from_the_learned_potentials": {"cell_angstrom": [10.5, 10.5, 30.0], "elements": "O O Si O Si O Si O O O O Si O Si O O Si O O O O O O Si O O O O Si O O O Si Si Si O O Si O O Si O Si O O Si Si O O Si O Si Si O Si Si O O O O O O O O O O O Si O O Si Si Hf O O Hf O Hf Hf O O O O O O Hf O Hf O O O O O Hf Hf O Hf Hf O O Hf Hf O O Hf Hf Hf O O Hf O Hf O O O O O O Hf Hf O O O Hf O Hf O O O O O O O O O O O O Hf O O O Hf Hf O O Bi O O Bi O O O Bi Bi Bi Bi O O Bi O O Bi O", "tags": "11100011000100101010111111001111011110100100110001010000101110011011010122222211221222221121222212211121121121211122221212121121112111112112112111111111111111111111", "positions_angstrom": [[6.588, 2.256, 10.351], [3.335, 5.88, 10.001], [0.608, 6.273, 11.082], [10.055, 2.446, 9.164], [4.059, 4.326, 6.214], [10.076, 6.903, 8.006], [3.438, 6.481, 11.512], [8.148, 1.056, 12.86], [9.13, 8.247, 6.128], [6.52, 6.773, 7.969], [8.006, 0.011, 6.06], [4.61, 9.041, 10.664], [5.602, 4.932, 6.148], [1.937, 6.441, 5.906], [1.093, 7.378, 9.97], [5.473, 0.71, 6.797], [6.341, 5.471, 12.252], [7.048, 4.171, 8.201], [7.14, 6.921, 12.312], [9.766, 10.467, 7.912], [8.896, 0.404, 10.372], [5.542, 7.922, 10.014], [3.702, 9.723, 9.538], [3.09, 0.732, 9.616], [4.799, 3.834, 9.694], [9.794, 6.856, 11.837], [3.003, 5.303, 5.368], [2.064, 6.485, 7.532], [9.021, 0.056, 11.933], [6.723, 4.649, 13.54], [2.098, 3.484, 9.602], [4.713, 5.798, 12.251], [3.913, 1.186, 6.641], [8.388, 7.618, 11.547], [6.397, 3.767, 9.694], [5.587, 10.211, 11.314], [1.92, 6.175, 12.081], [9.46, 9.825, 6.422], [6.864, 4.845, 10.821], [7.665, 1.368, 8.254], [1.809, 9.397, 6.164], [8.11, 7.761, 9.951], [6.841, 5.403, 7.146], [6.835, 9.361, 8.173], [8.442, 9.079, 12.233], [0.575, 3.294, 10.191], [6.793, 7.977, 9.028], [0.389, 10.054, 5.639], [3.007, 0.001, 5.931], [5.503, 1.391, 11.227], [3.948, 2.685, 5.922], [3.384, 4.43, 9.266], [1.074, 7.456, 8.367], [0.328, 6.162, 5.601], [9.141, 1.09, 8.929], [9.542, 6.713, 6.479], [0.894, 1.141, 16.986], [3.537, 4.511, 7.695], [4.047, 1.595, 10.6], [5.667, 1.884, 12.76], [0.126, 4.849, 10.445], [3.166, 1.264, 8.086], [1.465, 8.93, 7.727], [0.63, 2.57, 11.645], [3.704, 8.117, 11.668], [2.218, 7.992, 5.402], [0.045, 0.114, 12.417], [6.859, 1.44, 13.77], [8.254, 5.712, 6.366], [1.715, 0.637, 10.456], [6.946, 0.243, 7.303], [1.308, 1.095, 12.026], [9.848, 8.822, 24.194], [2.845, 2.325, 22.625], [8.094, 4.729, 24.621], [8.097, 0.914, 23.106], [9.843, 2.327, 22.623], [4.596, 0.914, 23.109], [4.754, 5.155, 19.085], [8.02, 1.183, 20.969], [2.845, 7.572, 22.609], [1.097, 9.966, 24.626], [7.93, 5.404, 16.914], [8.1, 9.971, 24.627], [9.847, 5.045, 22.806], [6.347, 8.823, 24.198], [6.345, 10.299, 22.817], [1.098, 6.16, 23.089], [8.086, 3.698, 20.804], [1.105, 3.74, 20.834], [4.593, 9.97, 24.632], [6.48, 9.21, 18.876], [9.852, 7.573, 22.606], [2.847, 3.578, 24.207], [6.346, 3.581, 24.202], [8.094, 2.285, 24.578], [2.718, 2.385, 20.46], [9.845, 3.579, 24.205], [9.848, 10.299, 22.81], [4.758, 6.424, 20.889], [4.648, 10.341, 19.24], [8.166, 5.088, 19.282], [4.598, 2.283, 24.582], [4.595, 1.196, 20.952], [6.401, 7.864, 20.531], [1.097, 0.914, 23.105], [9.88, 2.608, 20.554], [1.082, 6.499, 20.947], [1.096, 7.524, 24.565], [9.955, 7.909, 20.416], [1.097, 4.723, 24.622], [0.991, 5.163, 19.278], [6.283, 1.247, 19.053], [2.82, 0.785, 19.111], [6.347, 5.046, 22.801], [8.099, 7.53, 24.56], [6.342, 2.325, 22.622], [2.848, 5.043, 22.808], [2.986, 7.718, 20.469], [8.097, 6.163, 23.087], [4.594, 0.411, 17.117], [4.598, 4.727, 24.623], [8.007, 6.393, 20.91], [2.846, 8.821, 24.197], [1.041, 1.156, 20.924], [8.13, 10.482, 19.301], [1.092, 2.28, 24.579], [6.466, 3.94, 18.918], [1.275, 5.491, 17.177], [1.317, 8.906, 20.134], [6.348, 7.576, 22.608], [2.884, 6.156, 19.157], [2.322, 1.03, 13.236], [4.435, 3.667, 20.41], [9.844, 3.151, 15.808], [9.797, 1.237, 19.088], [4.6, 7.53, 24.56], [8.173, 8.96, 20.758], [6.297, 2.625, 20.556], [2.846, 10.298, 22.813], [9.704, 9.251, 18.764], [9.797, 6.495, 19.025], [4.597, 6.162, 23.088], [0.916, 0.014, 18.802], [2.218, 3.444, 18.706], [9.813, 3.966, 18.978], [5.459, 8.763, 14.149], [7.983, 0.702, 17.183], [3.734, 8.532, 18.626], [7.46, 7.524, 17.154], [1.727, 9.325, 17.025], [6.415, 6.564, 18.819], [4.224, 4.683, 17.231], [2.753, 0.345, 15.722], [6.187, 1.856, 16.928], [2.95, 7.598, 16.903], [8.468, 4.542, 14.975], [4.651, 9.0, 20.828], [3.593, 8.931, 15.086], [9.635, 1.123, 15.796], [7.381, 2.504, 14.886], [6.299, 0.21, 14.702], [2.367, 3.832, 16.669], [5.9, 7.602, 15.818]]}, "structure_after_r2SCAN": {"cell_angstrom": [10.5, 10.5, 30.0], "elements": "O O Si O Si O Si O O O O Si O Si O O Si O O O O O O Si O O O O Si O O O Si Si Si O O Si O O Si O Si O O Si Si O O Si O Si Si O Si Si O O O O O O O O O O O Si O O Si Si Hf O O Hf O Hf Hf O O O O O O Hf O Hf O O O O O Hf Hf O Hf Hf O O Hf Hf O O Hf Hf Hf O O Hf O Hf O O O O O O Hf Hf O O O Hf O Hf O O O O O O O O O O O O Hf O O O Hf Hf O O Bi O O Bi O O O Bi Bi Bi Bi O O Bi O O Bi O", "tags": "11100011000100101010111111001111011110100100110001010000101110011011010122222211221222221121222212211121121121211122221212121121112111112112112111111111111111111111", "positions_angstrom": [[6.556, 2.254, 10.302], [3.294, 5.899, 9.976], [0.592, 6.277, 11.074], [10.055, 2.446, 9.164], [4.059, 4.326, 6.214], [10.076, 6.903, 8.006], [3.414, 6.494, 11.489], [8.068, 1.07, 12.708], [9.13, 8.247, 6.128], [6.52, 6.773, 7.969], [8.006, 0.011, 6.06], [4.591, 9.052, 10.639], [5.602, 4.932, 6.148], [1.937, 6.441, 5.906], [1.076, 7.388, 9.968], [5.473, 0.71, 6.797], [6.314, 5.48, 12.244], [7.048, 4.171, 8.201], [7.121, 6.927, 12.282], [9.766, 10.467, 7.912], [8.91, 0.353, 10.332], [5.538, 7.935, 10.008], [3.678, 9.72, 9.512], [3.052, 0.719, 9.601], [4.783, 3.865, 9.708], [9.777, 6.845, 11.829], [3.003, 5.303, 5.368], [2.064, 6.485, 7.532], [9.005, 0.047, 11.897], [6.685, 4.676, 13.533], [2.084, 3.494, 9.575], [4.687, 5.807, 12.215], [3.913, 1.186, 6.641], [8.377, 7.612, 11.534], [6.38, 3.778, 9.69], [5.552, 10.237, 11.281], [1.902, 6.176, 12.076], [9.46, 9.825, 6.422], [6.853, 4.851, 10.814], [7.665, 1.368, 8.254], [1.809, 9.397, 6.164], [8.113, 7.761, 9.938], [6.841, 5.403, 7.146], [6.835, 9.361, 8.173], [8.446, 9.068, 12.226], [0.573, 3.304, 10.177], [6.793, 7.977, 9.028], [0.389, 10.054, 5.639], [3.007, 0.001, 5.931], [5.459, 1.415, 11.189], [3.948, 2.685, 5.922], [3.368, 4.442, 9.264], [1.074, 7.456, 8.367], [0.328, 6.162, 5.601], [9.141, 1.09, 8.929], [9.542, 6.713, 6.479], [0.907, 1.067, 16.804], [3.537, 4.511, 7.695], [4.001, 1.606, 10.563], [5.62, 1.968, 12.697], [0.119, 4.858, 10.428], [3.166, 1.264, 8.086], [1.465, 8.93, 7.727], [0.645, 2.587, 11.628], [3.673, 8.126, 11.627], [2.218, 7.992, 5.402], [0.012, 0.155, 12.418], [6.839, 1.499, 13.667], [8.254, 5.712, 6.366], [1.663, 0.63, 10.407], [6.946, 0.243, 7.303], [1.293, 1.091, 11.984], [9.846, 8.732, 23.94], [2.843, 2.234, 22.371], [8.092, 4.638, 24.366], [8.095, 0.824, 22.851], [9.841, 2.237, 22.368], [4.594, 0.824, 22.854], [4.75, 5.06, 18.812], [8.014, 1.098, 20.72], [2.843, 7.482, 22.355], [1.094, 9.876, 24.372], [7.952, 5.323, 16.718], [8.098, 9.881, 24.372], [9.845, 4.955, 22.552], [6.345, 8.733, 23.944], [6.343, 10.209, 22.562], [1.096, 6.07, 22.834], [8.075, 3.61, 20.552], [1.109, 3.644, 20.572], [4.591, 9.88, 24.377], [6.486, 9.093, 18.609], [9.85, 7.483, 22.352], [2.845, 3.488, 23.953], [6.344, 3.491, 23.948], [8.092, 2.195, 24.324], [2.726, 2.295, 20.2], [9.843, 3.489, 23.95], [9.846, 10.209, 22.556], [4.755, 6.318, 20.621], [4.64, 10.235, 19.007], [8.162, 4.983, 19.027], [4.596, 2.193, 24.328], [4.593, 1.104, 20.704], [6.395, 7.761, 20.287], [1.095, 0.823, 22.85], [9.873, 2.518, 20.305], [1.075, 6.393, 20.688], [1.094, 7.434, 24.31], [9.94, 7.798, 20.178], [1.095, 4.632, 24.368], [0.985, 5.062, 19.021], [6.276, 1.138, 18.823], [2.824, 0.678, 18.873], [6.344, 4.956, 22.546], [8.097, 7.44, 24.306], [6.34, 2.235, 22.368], [2.846, 4.953, 22.554], [2.979, 7.614, 20.221], [8.095, 6.073, 22.832], [4.597, 0.298, 16.914], [4.596, 4.637, 24.368], [8.01, 6.306, 20.653], [2.844, 8.731, 23.942], [1.038, 1.061, 20.657], [8.128, 10.388, 19.071], [1.09, 2.19, 24.325], [6.458, 3.83, 18.654], [1.264, 5.424, 16.921], [1.31, 8.796, 19.909], [6.346, 7.486, 22.354], [2.876, 6.064, 18.892], [2.364, 0.988, 13.126], [4.427, 3.565, 20.129], [9.924, 3.129, 15.648], [9.782, 1.145, 18.848], [4.598, 7.439, 24.306], [8.156, 8.87, 20.517], [6.289, 2.53, 20.311], [2.844, 10.207, 22.559], [9.704, 9.151, 18.538], [9.788, 6.398, 18.773], [4.595, 6.072, 22.833], [0.907, -0.085, 18.607], [2.229, 3.344, 18.427], [9.809, 3.863, 18.729], [5.491, 8.789, 14.024], [7.99, 0.636, 16.964], [3.716, 8.423, 18.378], [7.518, 7.483, 16.976], [1.685, 9.214, 16.798], [6.42, 6.466, 18.561], [4.219, 4.616, 16.952], [2.757, 0.244, 15.576], [6.176, 1.766, 16.718], [2.912, 7.482, 16.665], [8.549, 4.534, 14.829], [4.65, 8.897, 20.585], [3.592, 8.846, 14.878], [9.667, 1.107, 15.62], [7.457, 2.531, 14.747], [6.257, 0.28, 14.589], [2.357, 3.761, 16.392], [5.968, 7.621, 15.644]]}, "run_times": ["melt and quench of 2 cells with the learned potential PET-MAD, 64 runs (164 atoms): 2,056 to 6,137 s each on 4 vCPUs (AMD EPYC, Intel Xeon).", "r²SCAN relaxation, 128 runs (164 atoms): 102 to 1,683 s each on 16 vCPUs (AMD EPYC, Intel Xeon).", "HSE06 single point, 4 runs (164 atoms): 392 to 1,036 s each on 16 vCPUs (AMD EPYC, Intel Xeon)."]}